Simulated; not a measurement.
{"material": "amorphous Ge₅₀As₁₇Se₂₄S₉", "nominal_atomic_percent": {"As": 17.0, "Ge": 50.0, "S": 9.0, "Se": 24.0}, "how_its_cells_were_made": "A learned potential (a NEP) cooled 6 melts of about 100 atoms (starting temperature 1200 K) at 0.7 K/ps, under 0.3 GPa, and another, PET-MAD, annealed them. VASP, in r²SCAN+rVV10 without spin, then relaxed each glass's atoms and volume at 0 K. The melts were cooled under a load, which was chosen to bring six trial glasses near their measured densities. So fast a quench leaves more disorder than a real glass has, and the composition may really crystallise or unmix.", "cell": "Number 3 of 6. One cell's values scatter about the glass's.", "atoms_in_the_cell": {"As": 16, "Ge": 48, "S": 9, "Se": 23}, "structure": {"method": "A learned potential's quench, last relaxed in r²SCAN+rVV10 by our DFT code.", "cubic_cell_side_angstrom": 13.381, "positions_angstrom": {"As": [[1.94, 12.73, 5.1], [11.35, 1.11, 2.16], [7.79, 3.9, 12.0], [3.37, 8.81, 10.89], [4.97, 0.3, 8.41], [11.66, 1.46, 4.53], [5.23, 9.38, 7.34], [4.78, 10.77, 11.02], [6.4, 0.75, 6.42], [2.48, 1.33, 6.42], [8.66, 3.54, 4.83], [5.53, 5.0, 11.85], [3.48, 12.73, 11.69], [8.06, 2.63, 9.93], [5.22, 5.33, 9.36], [8.72, 0.82, 7.23]], "Ge": [[11.21, 2.14, 8.92], [8.53, 1.62, 13.26], [2.29, 0.27, 2.85], [1.68, 6.29, 2.98], [9.1, 9.9, 1.81], [5.56, 5.37, 2.0], [8.74, 11.63, 11.58], [0.97, 2.24, 12.93], [9.88, 5.58, 11.84], [2.17, 11.12, 13.3], [6.06, 1.31, 10.39], [5.79, 11.33, 8.78], [1.25, 3.32, 5.64], [7.57, 13.19, 3.2], [13.32, 7.64, 7.79], [12.31, 3.95, 4.98], [4.48, 2.82, 11.61], [10.01, 9.56, 4.17], [9.31, 8.21, 8.84], [0.05, 0.26, 11.56], [0.95, 9.48, 4.33], [9.24, 1.09, 4.86], [10.31, 4.98, 6.05], [1.53, 10.03, 9.63], [5.1, 7.91, 9.36], [7.6, 8.71, 6.93], [12.66, 5.04, 2.67], [0.3, 0.85, 1.5], [2.42, 8.39, 0.26], [0.28, 4.65, 13.18], [9.36, 5.74, 8.2], [4.4, 5.94, 6.47], [0.99, 0.7, 8.23], [8.34, 4.16, 2.38], [11.35, 7.26, 0.05], [11.02, 7.36, 5.13], [5.51, 7.27, 3.66], [12.9, 12.82, 5.3], [3.78, 3.34, 8.44], [6.85, 10.0, 12.2], [6.63, 3.24, 6.28], [0.29, 7.72, 12.31], [10.87, 3.52, 1.8], [3.84, 2.31, 2.85], [9.53, 11.83, 7.44], [6.92, 9.0, 1.13], [7.31, 4.39, 8.4], [1.69, 12.52, 10.04]], "S": [[2.64, 2.93, 10.37], [4.93, 4.1, 5.12], [3.59, 7.41, 4.86], [8.03, 11.26, 9.25], [1.86, 3.47, 3.44], [5.45, 9.35, 2.76], [0.1, 2.64, 8.86], [1.49, 9.4, 7.52], [13.38, 7.37, 5.29]], "Se": [[6.88, 13.34, 12.21], [11.17, 0.54, 10.87], [7.09, 1.96, 1.91], [12.88, 9.37, 10.69], [10.83, 6.76, 2.46], [9.04, 12.26, 1.41], [3.36, 1.91, 0.2], [11.11, 8.85, 7.2], [3.15, 5.86, 0.98], [2.18, 4.97, 7.28], [7.45, 7.02, 5.22], [12.43, 12.74, 7.63], [8.18, 10.71, 5.52], [0.62, 8.54, 2.09], [11.26, 3.66, 12.76], [10.5, 9.5, 13.3], [13.27, 12.18, 0.17], [6.99, 7.96, 10.86], [3.2, 11.62, 2.03], [7.27, 6.72, 0.77], [0.81, 5.71, 11.08], [11.05, 4.84, 9.7], [12.13, 10.97, 3.92]]}}, "density": {"method": "The volume that VASP's r²SCAN+rVV10 gave after the learned potential's quench.", "known_error": "It was about 4% under the measured density in 32 chalcogenide glasses and films.", "g_per_cm3": 4.71}, "thermal_conductivity": {"method": "Calculated by the harmonic theory of Allen and Feldman, in r²SCAN+rVV10 without spin, by our plane-wave PAW DFT code. That relaxed the cell's atoms again at its volume, to 0.003 eV/Å, and found its force constants by perturbation theory, at 300 eV and Γ. They were interpolated to 4×4×4 wavevectors. The long-ranged forces of the Born charges are left out in this cell, where the filled and empty levels at that k-point, which may be a defect's, lie within 0.5 eV, and the levels there are smeared by 0.05 eV. A mode's diffusivity sums its couplings to the others by the heat flux, and we gave that sum's delta function a Gaussian's standard deviation of 0.5 meV, which is four spacings of the lower half of the modes. The modes have Bose–Einstein statistics, and the structure is frozen at every temperature. Anharmonicity, the long free paths of sound waves, any electrons' heat and a film's interfaces are left out.", "known_error": "It usually reads low, and it failed its check on changes. For about 35 chalcogenide glasses and films at room temperature, it gave a median of about 0.75 of the measured value, and 0.6 to 1.15 for eight in ten. Most bulk selenides read about 0.7, as did Ge₂Sb₂Te₅, the best-measured film, while one laboratory's films and two Te-rich glasses mostly read high. It followed the changes among bulk Ge–Ga–Se glasses, but among like tellurides it did worse than assuming none. Other temperatures are unchecked, and many such glasses soften or crystallise below 600 K.", "at_300_k_w_per_m_k": 0.238, "along_x_y_and_z_at_300_k_w_per_m_k": [0.212, 0.245, 0.255], "by_temperature_w_per_m_k": {"100 K": 0.208, "150 K": 0.225, "200 K": 0.232, "250 K": 0.236, "300 K": 0.238, "400 K": 0.24, "500 K": 0.241, "600 K": 0.241}}, "run_times": ["r²SCAN+rVV10 relaxation, perturbation theory and Allen–Feldman sums in our DFT code (96 atoms): 583 s on 16 vCPUs (AMD EPYC)."]}